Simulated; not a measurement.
{"formula": "NiIr2Zn4", "space_group": "I4/mmm", "property": "plasma frequency and Fermi velocity", "method": {"name": "r²SCAN", "program": "The DFT code and BoltzTraP2 26.3.1", "known_error": "In our tests on 28 metals, its plasma frequencies missed the measured ones by 13% in the median and were mostly too high, most of all in the magnets Fe and FeSn, at 1.7 and 2.6 times the measured."}, "notes": ["BoltzTraP2 interpolated the bands from 196 irreducible k-points. The sums over the Fermi surface are at 300 K, without spin–orbit coupling. The plasma frequency is Drude's, unscreened. All electrons are taken to have one mean free path λ, which isn't calculated. Correlations that make electrons heavier are left out."], "structure": {"cell": {"a": 5.802, "c": 5.967}, "sites": [["Ni", "2a", 0, 0, 0], ["Ir", "4c", 0, 0.5, 0], ["Zn", "8f", 0.25, 0.25, 0.25]], "relaxed_in": "r²SCAN", "starting_structure": "a calculated one from the Alexandria database"}, "values": {"plasma_frequency_eV": 4.32, "rms_fermi_velocity_1e5_m_per_s": 7.65, "resistivity_times_mean_free_path_1e-16_ohm_m2": 20.6, "lowest_plasma_frequency_eV": 3.47, "highest_plasma_frequency_eV": 4.7, "resistivity_times_mean_free_path_along_best_axis_1e-16_ohm_m2": 17.7, "resistivity_times_mean_free_path_along_worst_axis_1e-16_ohm_m2": 30.3}, "ground_state": {"method": "r²SCAN", "program": "dft", "energy_above_hull_meV_per_atom": 27, "magnetic_order": "none"}, "notes_on_the_results": {"notes": ["The plasma frequency is 4.70 eV in the ab plane and 3.47 along c, with a root mean square of 4.32. On their own k-mesh, these sums have 0.18 states per eV and atom at the Fermi level.", "The resistivity times λ is 17.7 × 10⁻¹⁶ Ω m² in the ab plane and 30.3 along c, with a harmonic mean of 20.6."]}, "run_times": {"this_property": ["r²SCAN single point with band energies, 2 runs (7 atoms, 8×8×8 k-mesh): 14 s (bands at 75 k-points) and 19 s (bands at 196 k-points) on 4 vCPUs (AMD EPYC).", "r²SCAN single point with band energies (7 atoms, 8×8×8 k-mesh, bands at 320 k-points): 8 s on 16 vCPUs (AMD EPYC).", "BoltzTraP2, band interpolation and Boltzmann transport, 2 runs (7 atoms, 6 bands): 11 s (75 irreducible k-points) and 11 s (196 irreducible k-points) on 4 vCPUs (Intel Xeon).", "Together these used 5.8 vCPU-minutes."]}}